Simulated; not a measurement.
{"formula": "RbCoF3", "space_group": "Pm-3m", "property": "the optical frequencies, with the atoms that move in each", "method": {"name": "lattice dynamics at Γ, starting from the crystal as relaxed in LDA", "program": "our DFT code", "run_in": "LDA", "as_run": ["Our DFT code calculated the vibrations at Γ by perturbation theory in LDA, for the relaxed crystal, in its magnetic order and averaged over that order's domains."], "in_general": "The harmonic frequencies at the zone centre of the primitive cell are calculated in the ground state's own method and magnetic order, for a metal or an insulator. They leave out the longitudinal shift, anharmonicity and the rest of the zone, so they can't show that a crystal is stable. Against 15 or more crystals' measurements, r²SCAN's and HSE06's highest frequency was typically 2 or 3% off, more if soft. Our DFT code gives the force constants, or VASP the forces on displaced atoms, from which our own scripts take them. The scripts impose the crystal's symmetry and the acoustic sum rule, and find the modes.", "caveats": ["The ground state's runs didn't search the filling of the open d or f shell, so a state of lower energy, perhaps with a gap, may have been missed."]}, "notes": ["Our DFT code calculated the vibrations at Γ by perturbation theory in LDA, for the relaxed crystal, in its magnetic order and averaged over that order's domains."], "structure": {"cell": {"a": 3.997}, "sites": [["Rb", "1a", 0, 0, 0], ["Co", "1b", 0.5, 0.5, 0.5], ["F", "3c", 0, 0.5, 0.5]], "relaxed_in": "LDA", "starting_structure": "a calculated one from the Materials Cloud three-dimensional crystals database, as copied in the data set Massive Atomic Diversity"}, "values": {"lowest_optical_vibration_at_Γ_in_cm⁻¹": 131, "highest_vibration_at_Γ_without_the_longitudinal_shift_in_cm⁻¹": 429}, "notes_on_the_results": {"notes": ["Optical vibrations at Γ in cm⁻¹, each with the element that has the largest share of its kinetic energy: 131 (×3, 55% Rb), 205 (×3, 100% F), 241 (×3, 76% F), 429 (×3, 83% F).", "Each element's frequency in cm⁻¹, if one of its atoms moved in every primitive cell, all in step, with the other atoms held, as a root mean square over sites and directions: Rb 104, Co 224 and F 283. That leaves out the forces between an atom and its own copies, the nearest 4.0 Å away, so an atom that moved alone could be far faster. The root mean square of all the frequencies at Γ, with the three acoustic ones as zero, is 245 cm⁻¹."]}, "run_times": {"this_calculation": ["Our DFT code, LDA DFPT Γ-point phonons with their ground state (10 atoms, 648 k-points, spin-polarised): 3.6 min on 16 vCPUs (AMD EPYC)."]}}